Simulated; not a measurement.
{"formula": "Y2Pd6P", "space_group": "Fm-3m", "property": "orbital make-up of the electronic states", "method": {"name": "r²SCAN, with Löwdin's projections of the states", "program": "our DFT code", "known_error": "In our tests on 61 crystals, our DFT code and VASP agreed within 0.05 eV on a centre and 1 point on a share nine times in ten, but another choice of orbitals often changes a share by 10 to 60% of itself, and typically moves a centre by 0.1 eV, or by 0.3 for an early metal's d and 0.7 for a metal's p."}, "notes": ["Our DFT code projects the states on free atoms' orbitals, made orthogonal by Löwdin's method, and our own script averages over energy, so counts and shares are approximate.", "A shell's centre is the mean energy of the middle 80% of its filled states, over all its element's atoms, and its marks are the means around their 10% and 90% points. Its count includes its share of the bonds, so a formally empty shell has one too.", "Energies are from the Fermi level, and states are counted down to −12 eV, or −17 for Y 4d and P 3p. A shell may have gaps between its marks, so its centre is a mean and needn't be a level. Weight in a distant band can pull a mark far out, and the centre too.", "Densities of states are of both spins, and are converged to about 5%, except beside narrow peaks and in dips. Those at the Fermi level are averaged over about 0.1 eV, so beside a steep edge they take in its tail.", "The rest of the states lies in shells that aren't named, such as most elements' outer s, or in no orbital, as between the atoms. Most metals' empty p shells aren't projected on, so their neighbours' counts and shares take in part of that weight.", "The d shell of Y is wide enough to take in part of the neighbours' states, so its weight in the filled states and at the Fermi level can be too high."], "values": {"filled_shells": {"Y 4d": {"electrons_per_atom": 1.8, "centre_eV": -3.61, "lower_mark_eV": -5.7, "upper_mark_eV": -1.1}, "Pd 4d": {"electrons_per_atom": 9.3, "centre_eV": -3.81, "lower_mark_eV": -5.4, "upper_mark_eV": -2.2}, "P 3p": {"electrons_per_atom": 3.6, "centre_eV": -5.54, "lower_mark_eV": -7.2, "upper_mark_eV": -1.0}}, "states_at_the_fermi_level_per_eV_per_atom": 0.39, "mean_states_per_eV_per_atom_in_ranges_from_the_fermi_level": {"−1.5 to 0 eV": 0.26, "−0.3 to 0 eV": 0.25, "0 to 0.3 eV": 0.42, "0 to 1.5 eV": 0.72}, "shares_at_the_fermi_level_percent": {"Y 4d": 27, "Pd 4d": 26, "P 3p": 8, "the rest": 39}, "states_at_the_fermi_level_per_eV_per_atom_of_its_element": {"Y 4d": 0.47, "Pd 4d": 0.15, "P 3p": 0.28}}, "structure": {"cell": {"a": 8.575}, "sites": [["Y", "8c", 0.25, 0.25, 0.25], ["Pd", "24e", 0.2676, 0, 0], ["P", "4a", 0, 0, 0]], "relaxed_in": "r²SCAN", "starting_structure": "a calculated one from the Alexandria database"}, "ground_state": {"method": "r²SCAN", "program": "our DFT code", "energy_above_hull_meV_per_atom": 62, "magnetic_order": "none"}, "notes_on_the_results": {"notes": ["Within 1.5 eV of the Fermi level the density of states, per eV and atom and averaged over about 0.1 eV, is highest (1.00) at +1.25 eV. Within 1.5 eV of the Fermi level it is lowest (0.097) at −0.45 eV."]}, "run_times": {"this_property": ["Our DFT code, r²SCAN single point with density of states (9 atoms, 7×7×7 k-mesh, 13×13×13 k-mesh for the density of states): 24 s on 4 vCPUs (AMD EPYC)."]}}